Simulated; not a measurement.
{"formula": "Sr5La5CuNi4O20", "space_group": "P1", "property": "refractive index and optical absorption", "method": {"name": "r²SCAN+U by independent particles, moved to HSE06's gap, without excitons, local fields, phonons or spin–orbit coupling", "program": "dft", "known_error": "We have no test on magnets, and in our tests on 54 other crystals with direct gaps over 1.2 eV, it missed the refractive index measured below the gap by 3% on average."}, "notes": ["HSE06 can hold up moments and open a false gap in a compound that is really a metal, as many with one d electron or a mixed valence are.", "The onsets share the error of HSE06's gap. In our tests on 44 magnetic insulators of 3d metals, HSE06 missed the measured gap, mostly an edge of absorption, by 0.7 eV on average, and was usually too wide.", "Coordinates of k are in the reciprocal axes of the conventional cell.", "The remaining notes are on the crystal's structure and ground state.", "r²SCAN binds monovalent Cu in oxides too weakly against divalent Cu and the metal, by about 0.1 eV for each Cu atom in our test against measurement. So it makes Cu₂O unstable against CuO and Cu, though the real one is stable.", "r²SCAN+U can choose the wrong magnetic order, or give one to a crystal that really has none."], "caution": "Some of these results are doubtful; see the notes after them.", "values": {"refractive_index_at_long_wavelengths": 3.82, "electronic_permittivity": 15.4, "refractive_index_at_589_nm": 1.59, "refractive_index_at_589_nm_by_polarisation": {"at 42° from b": 1.03, "at 42° from c": 0.98, "perpendicular to the bc plane": 2.78}, "birefringence_at_long_wavelengths": 2.082, "birefringence_at_589_nm": 1.803, "abbe_number": null, "onset_of_direct_absorption_at_1_per_μm_eV": 0.67, "onset_above_band_gap_eV": 0.1, "onset_of_direct_absorption_at_10_per_μm_eV": 0.84, "direct_absorption_at_589_nm_per_μm": 23, "efficiency_of_an_ideal_solar_cell_0.5_μm_thick_by_direct_absorption_percent": 17.3}, "structure": {"cell": {"a": 6.767, "b": 8.587, "c": 8.58, "alpha": 90.05, "beta": 67.55, "gamma": 82.69}, "sites": [["Sr", "1a", 0, 0, 0], ["Sr", "1a", -0.001, 0.5987, 0.8024], ["Sr", "1a", -0.0001, 0.1996, 0.6035], ["Sr", "1a", 0.0004, 0.3993, 0.2002], ["Sr", "1a", 0.4315, 0.8559, 0.5719], ["La", "1a", 0.4406, 0.2559, 0.7682], ["La", "1a", 0.4427, 0.0551, 0.1712], ["La", "1a", 0.4433, 0.4569, 0.3705], ["La", "1a", 0.444, 0.6545, 0.9673], ["La", "1a", 0.9889, 0.8002, 0.405], ["Cu", "1a", 0.7244, 0.7278, 0.1842], ["Ni", "1a", 0.7183, 0.9272, 0.7859], ["Ni", "1a", 0.7263, 0.3263, 0.9839], ["Ni", "1a", 0.7246, 0.1282, 0.3846], ["Ni", "1a", 0.725, 0.5264, 0.5845], ["O", "1a", 0.0318, 0.894, 0.6838], ["O", "1a", 0.0548, 0.2912, 0.8857], ["O", "1a", 0.0562, 0.0857, 0.2893], ["O", "1a", 0.0598, 0.505, 0.4804], ["O", "1a", 0.0604, 0.6961, 0.0897], ["O", "1a", 0.3753, 0.7624, 0.2821], ["O", "1a", 0.3943, 0.5482, 0.6875], ["O", "1a", 0.3972, 0.1722, 0.4817], ["O", "1a", 0.3984, 0.3574, 0.0814], ["O", "1a", 0.4002, 0.9608, 0.8875], ["O", "1a", 0.7107, 0.8308, 0.985], ["O", "1a", 0.7102, 0.5297, 0.0882], ["O", "1a", 0.7096, 0.1233, 0.8863], ["O", "1a", 0.7151, 0.4242, 0.7911], ["O", "1a", 0.7136, 0.2302, 0.1839], ["O", "1a", 0.7106, 0.7303, 0.6896], ["O", "1a", 0.7108, 0.027, 0.5918], ["O", "1a", 0.7201, 0.3266, 0.486], ["O", "1a", 0.7136, 0.9315, 0.2886], ["O", "1a", 0.7137, 0.6288, 0.3874]], "relaxed_in": "r²SCAN+U (U = 2.4 eV on Ni)", "starting_structure": "a calculated one from the Materials Project"}, "ground_state": {"method": "r²SCAN+U", "program": "dft", "energy_above_hull_meV_per_atom": 3, "magnetic_order": "ferrimagnetic", "kind_of_order_is_decided_in_this_method": false}, "notes_on_the_results": {"notes": ["Every transition is moved up by 0.48 eV, which makes the least direct gap 0.67 eV, as in HSE06. The band gap in HSE06 is 0.58 eV, and without phonons nothing is absorbed between the two.", "The transition across r²SCAN+U's least direct gap, at a point near k = (0.53, 0.44, 0.11), is weak: its Kane energy 2|p|²/m is 0.43 eV, as a mean over polarisations. No transition at that point up to 3.0 eV higher has a mean Kane energy of 1 eV.", "Some polarisation reaches 1 per μm at 0.67 eV, and at 0.86 eV all of them do, a spread of 0.18 eV. The first polarisation lies at 37° from b and the last nearly perpendicular to the bc plane, 88° apart.", "Up to 8 eV, the mean ε₂, smoothed by 0.1 eV, has peaks of 33 at 1.0 eV, 3.4 at 3.1 eV and 2.6 at 3.9 eV.", "Light of 589 nm lies above the direct gap, so the index there is the real part of a complex one, which we haven't tested and which can change fast with the wavelength. The mean index rises by 0.1955 from 656 to 486 nm, for an Abbe number of 3.0, which doesn't count, since the crystal absorbs at or near those wavelengths.", "The mean indices, the absorption, its onsets and the efficiency are from n and k averaged over the three principal polarisations, whose permittivities are the eigenvalues of the complex tensor. The electronic permittivity is the mean of those eigenvalues in the static limit, and so needn't be the mean index squared. At 589 nm the three polarisations have indices of 0.95, 1.05 and 2.78, and coefficients 4πk/λ of 27, 29 and 13 per μm. The principal polarisations aren't all linear here, so their indices differ from those of linear ones, which give the birefringence. The onsets that are given for single polarisations are for linear ones, which needn't be these. Where the polarisations differ much, a real film or powder can be far from their mean, depending on its grains' size and orientation. Strong transitions at lower photon energies push at least one polarisation's ε₁ near or below zero there. Local fields and those transitions' lifetimes would move and weaken that resonance, so the values at this wavelength are only rough.", "Sunlight (AM1.5G) offers 63.4 mA/cm² above the band gap of 0.58 eV, of which a film 500 nm thick on a mirror, with no reflection at its front, absorbs 60.8 by direct transitions. With only the radiative loss of a perfect absorber with that gap, a film's efficiency would be 17.3%. That is as uncertain as the absorption near the edge.", "The shift exceeds the gap that it corrects, so the strength of the absorption near the edge is uncertain. Where that absorption is strong, the index is uncertain too, even at long wavelengths. In a magnet one shift for all transitions is crude, and those within an ion's own shell, which colour many such crystals, are missing. r²SCAN+U misplaces the f levels of La, so the transitions from or to them are unreliable.", "The remaining notes are on the crystal's structure and ground state.", "The crystal has moments on Cu, which has no U, and in our tests on such compounds so narrow a gap in r²SCAN+U was typically a seventh of HSE06's."]}, "run_times": {"this_property": ["HSE06 single point with band energies, 3 runs (35 atoms, 18 k-points, spin-polarised): from 3.7 min (bands at 7 k-points) to 5.3 min (bands at 15 k-points) on 16 vCPUs (AMD EPYC), summing to 14 min.", "PBEsol+U single point, 6 runs (35 atoms, 8 k-points, spin-polarised): 38 s to 2.0 min each on 4 vCPUs (AMD EPYC), summing to 6.0 min.", "PBEsol+U search for the lowest filling of the orbitals (35 atoms, 8 k-points, spin-polarised, light settings): 3.3 min on 4 vCPUs (AMD EPYC).", "r²SCAN+U single point with independent-particle optics (35 atoms, 256 k-points, 364 bands, k·p interpolation between the k-points, spin-polarised): 13 min on 32 vCPUs (AMD EPYC).", "r²SCAN+U single point with independent-particle optics (35 atoms, 256 k-points, 1 k-point for the optics, 145 empty bands, spin-polarised): 26 min on 32 vCPUs (AMD EPYC).", "Together these used 25 vCPU-hours."]}}